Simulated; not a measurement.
{"material": "ScPd₃ on c-BN(001)", "family": "contacts to nitride semiconductors", "design": {"semiconductor": "c-BN", "face": "(001)", "contact": "ScPd3"}, "name": "ScPd₃ on c-BN(001)", "semiconductor": "c-BN", "semiconductor_face": "(001)", "contact": "ScPd3", "contact_structure": "relaxed from COD 1523568", "contact_space_group": "Pm-3m", "spin": "none, so any magnetic order is left out", "terminating_element": null, "segregated_element": null, "method": "Periodic cells of alternating semiconductor and contact, each with two interfaces and its own orientation of the contact, which takes the strain. The learned potential PET-MAD chose each cell's endings and arrangement. Our DFT code then relaxed all but the semiconductor's middle in r²SCAN (PAW, 480 eV). A barrier joins r²SCAN's Fermi level to the bulk's HSE06 band edges through the electrostatic potential in that middle, with spin–orbit coupling in the valence edge. It and the interface energy are means of the cell's two interfaces. The interface energy is against the bulk semiconductor and the strained contact, whose strain energy is the learned potential's, at the chemical potentials given, which are in the middle of any range that is left free, and against the pure element for any added atoms. That with no reservoir has each cell at the potentials that favour it least, of those that the two crystals allow. A relaxation has settled once its forces are under 0.12 eV/Å and the next step promises under 0.03 eV, or once they are under 0.35 eV/Å and two steps have gained under 0.03 eV.", "check_against_measurements": {"summary": "This method failed its comparison with measurements on such contacts. Against published electron barriers of 13 contacts on GaN and AlN, it was 1.16 eV off (root mean square), though studies of n-type and p-type layers differ by more than that among themselves. Within one study, the difference between two contacts was 1.00 eV off, which is worse than the 0.42 eV of predicting none. AlGaN₂, BN, most compounds and interface energies are unchecked. That comparison came before the search was made to favour stoichiometric faces, and a rerun of most of its cases was still worse than predicting none. The calculated gaps of GaN and AlN are 3.15 and 5.61 eV, against a measured 3.43 (Liu et al., MRS Proceedings) and 6.02 (Physical Review B 82, 075208, 2010). So these values are this method's, and aren't known to be a real contact's.", "properties": {}}, "notes": ["with one cell, the barrier is that of the arrangement found, and another search could give a different one", "every interface is clean and at 0 K; the search lets the outer 3 to 4 Å of each crystal mix, which for a reactive metal can take up most or all of the contact, as that may be only 11 Å thick", "the search is short and can miss the lowest arrangement, and the barriers have no image lowering or band bending", "the k-mesh is shifted to leave out the zone's centre, so states at a band's very edge aren't sampled; a negative barrier means that the Fermi level lies in the band, and its size is rough", "VASP supplied the band edges' small steps from the k-mesh to the true extrema, and the spin–orbit shift", "in choosing the cells, any more or less N than a stoichiometric face has was priced at whichever end of the semiconductor's range of chemical potentials favours it least"], "electron_barrier_eV": 3.37, "hole_barrier_eV": 2.42, "hse06_band_gap_eV": 5.78, "interface_energy_J_per_m2": 3.64, "interface_energy_with_no_reservoir_J_per_m2": 4.54, "values_are": "means over the cells", "cells_without_a_result": 0, "barrier_standard_error_eV": 0.27, "barrier_standard_error_is": "from the 0.27 eV by which such a contact's cells usually scatter", "chemical_potentials_against_the_elements_eV": {"B": -1.32, "N": -1.32, "Sc": -1.77, "Pd": -0.59}, "cells": [{"contact_face": "(100)", "contact_strains_percent": [1.7, 1.7], "area_angstrom2": 32.6, "formula": "B50N51Pd20Sc8", "electron_barrier_eV": 3.37, "hole_barrier_eV": 2.42, "interface_energy_J_per_m2": 3.64, "k_mesh": [6, 6, 1], "largest_force_eV_per_angstrom": 0.238, "relaxation_settled": true, "thickest_mixed_layer_angstrom": 0.0, "contact_atoms": 28, "contact_atoms_over_3.6_angstrom_from_the_semiconductors": 18, "structure_from_the_learned_potential": {"lattice_angstrom": [[2.555, 5.11, 0.0], [-5.11, 2.555, 0.0], [1.278, -0.014, 32.657]], "species": ["Pd", "Pd", "Pd", "Pd", "Sc", "Sc", "Pd", "Pd", "N", "N", "N", "B", "B", "B", "B", "B", "N", "N", "N", "N", "N", "B", "B", "B", "B", "B", "N", "N", "N", "N", "N", "B", "B", "B", "B", "B", "N", "N", "N", "N", "N", "B", "B", "B", "B", "B", "N", "N", "N", "N", "N", "B", "B", "B", "B", "B", "N", "N", "N", "N", "N", "B", "B", "B", "B", "B", "N", "N", "N", "N", "N", "B", "B", "B", "B", "B", "N", "N", "N", "N", "N", "B", "B", "B", "B", "B", "N", "N", "N", "N", "N", "B", "B", "B", "B", "B", "N", "N", "N", "N", "N", "B", "B", "B", "B", "B", "N", "N", "N", "Pd", "Pd", "Sc", "Sc", "Pd", "Pd", "Pd", "Pd", "Pd", "Pd", "Sc", "Sc", "Pd", "Pd", "Pd", "Pd", "Pd", "Pd", "Sc", "Sc"], "cartesian_positions_angstrom": [[-2.559, 6.403, -13.521], [-3.836, 3.848, -13.362], [-1.28, 2.572, -13.219], [-0.001, 5.124, -13.178], [-2.191, 4.828, -11.446], [-0.367, 0.31, -11.447], [-2.63, 1.572, -10.735], [0.066, 3.561, -10.737], [-2.558, 6.403, -9.977], [0.02, 1.505, -9.867], [-2.583, 3.627, -9.872], [-3.834, 3.847, -9.04], [-1.424, 6.394, -8.998], [1.417, 3.84, -9.0], [-1.426, 3.787, -8.985], [-1.136, 1.335, -8.984], [-1.273, 5.101, -8.155], [1.265, 5.131, -8.156], [-3.856, 2.551, -8.102], [-3.807, 5.137, -8.097], [-1.281, 2.558, -8.084], [-0.005, 5.117, -7.232], [-2.572, 2.549, -7.194], [0.018, 2.569, -7.2], [-2.559, 5.113, -7.19], [-5.107, 2.56, -7.196], [0.006, 3.843, -6.318], [-0.001, 6.385, -6.313], [-2.558, 3.835, -6.305], [0.003, 1.28, -6.31], [-2.562, 6.395, -6.305], [-1.278, 1.279, -5.406], [-1.273, 3.835, -5.408], [-3.832, 3.83, -5.401], [1.275, 3.831, -5.401], [-1.278, 6.386, -5.407], [-1.279, 2.557, -4.514], [-3.831, 2.554, -4.51], [-1.277, 5.11, -4.51], [1.278, 5.11, -4.513], [1.274, 2.551, -4.51], [0.001, 5.11, -3.606], [-2.554, 2.555, -3.608], [-2.554, 5.11, -3.607], [0.001, -0.001, -3.607], [-0.002, 2.555, -3.607], [0.0, 6.387, -2.71], [-2.555, 3.832, -2.71], [-2.555, 6.387, -2.71], [0.0, 1.278, -2.71], [0.0, 3.832, -2.71], [1.278, 3.832, -1.807], [-1.278, 1.278, -1.807], [-1.278, 3.832, -1.807], [-1.278, 6.387, -1.807], [-3.832, 3.832, -1.807], [1.278, 5.11, -0.903], [-1.278, 2.555, -0.903], [-1.278, 5.11, -0.903], [-3.832, 2.555, -0.903], [-3.832, 5.11, -0.903], [-2.555, 5.11, 0.0], [0.0, 0.0, 0.0], [0.0, 2.555, 0.0], [0.0, 5.11, 0.0], [-2.555, 2.555, 0.0], [-2.555, 6.387, 0.903], [0.0, 1.278, 0.903], [0.0, 3.832, 0.903], [0.0, 6.387, 0.903], [-2.555, 3.832, 0.903], [-1.278, 3.832, 1.807], [-1.278, 6.387, 1.807], [-3.832, 3.832, 1.807], [1.278, 3.832, 1.807], [-1.278, 1.278, 1.807], [-1.278, 5.11, 2.71], [-3.832, 2.555, 2.71], [-3.832, 5.11, 2.71], [1.278, 5.11, 2.71], [-1.278, 2.555, 2.71], [0.001, 2.554, 3.604], [-0.001, 5.11, 3.609], [-2.558, 2.553, 3.604], [-2.551, 5.115, 3.602], [0.003, 0.001, 3.608], [-2.557, 3.835, 4.504], [-0.001, 3.829, 4.513], [-0.002, 1.279, 4.514], [-2.552, 6.384, 4.519], [-2.566, 1.28, 4.515], [-3.834, 3.836, 5.398], [1.286, 3.814, 5.403], [-1.278, 3.831, 5.393], [-1.292, 1.296, 5.398], [-1.279, 6.384, 5.435], [1.275, 5.112, 6.283], [-3.82, 5.085, 6.302], [-1.294, 2.584, 6.305], [-1.268, 5.114, 6.357], [-3.85, 2.544, 6.356], [0.05, 4.957, 7.187], [-0.055, 0.146, 7.187], [-2.559, 4.967, 7.206], [-2.562, 2.699, 7.207], [0.002, 2.557, 7.247], [0.211, 3.805, 8.08], [-0.216, 1.303, 8.073], [-2.558, 3.833, 8.186], [-2.275, 1.344, 8.941], [-2.841, 6.317, 8.942], [-4.136, 3.474, 9.657], [-0.979, 4.188, 9.661], [-1.276, 6.391, 11.371], [1.277, 5.11, 11.432], [-0.003, 2.558, 11.596], [-2.562, 3.837, 11.723], [-3.17, 5.8, 13.479], [-1.947, 1.869, 13.476], [-4.534, 3.105, 13.488], [-0.581, 4.56, 13.487], [-0.002, 2.558, 15.372], [-1.279, 6.39, 15.498], [-2.558, 3.833, 15.413], [1.274, 5.112, 15.453], [-3.249, 5.754, 17.388], [-1.866, 1.914, 17.392], [-4.53, 3.281, 17.379], [-0.585, 4.384, 17.378]]}, "structure_relaxed_in_r2scan": {"lattice_angstrom": [[2.555, 5.11, 0.0], [-5.11, 2.555, 0.0], [1.28, -0.002, 32.52]], "species": ["Pd", "Pd", "Pd", "Pd", "Sc", "Sc", "Pd", "Pd", "N", "N", "N", "B", "B", "B", "B", "B", "N", "N", "N", "N", "N", "B", "B", "B", "B", "B", "N", "N", "N", "N", "N", "B", "B", "B", "B", "B", "N", "N", "N", "N", "N", "B", "B", "B", "B", "B", "N", "N", "N", "N", "N", "B", "B", "B", "B", "B", "N", "N", "N", "N", "N", "B", "B", "B", "B", "B", "N", "N", "N", "N", "N", "B", "B", "B", "B", "B", "N", "N", "N", "N", "N", "B", "B", "B", "B", "B", "N", "N", "N", "N", "N", "B", "B", "B", "B", "B", "N", "N", "N", "N", "N", "B", "B", "B", "B", "B", "N", "N", "N", "Pd", "Pd", "Sc", "Sc", "Pd", "Pd", "Pd", "Pd", "Pd", "Pd", "Sc", "Sc", "Pd", "Pd", "Pd", "Pd", "Pd", "Pd", "Sc", "Sc"], "cartesian_positions_angstrom": [[-2.559, 6.39, -13.491], [-3.837, 3.835, -13.341], [-1.282, 2.557, -13.183], [-0.004, 5.112, -13.141], [-2.193, 4.793, -11.442], [-0.369, 0.319, -11.44], [-2.65, 1.606, -10.775], [0.088, 3.505, -10.776], [-2.559, 6.387, -9.981], [0.02, 1.488, -9.859], [-2.58, 3.622, -9.863], [-3.834, 3.827, -9.04], [-1.403, 6.385, -9.026], [1.396, 3.829, -9.025], [-1.395, 3.776, -9.005], [-1.168, 1.338, -9.003], [-1.273, 5.095, -8.163], [1.268, 5.123, -8.17], [-3.861, 2.533, -8.108], [-3.808, 5.121, -8.112], [-1.283, 2.558, -8.088], [0.0, 5.11, -7.257], [-2.576, 2.546, -7.21], [0.014, 2.562, -7.216], [-2.558, 5.111, -7.213], [-5.115, 2.559, -7.215], [0.0, 3.84, -6.325], [0.003, 6.377, -6.322], [-2.557, 3.833, -6.318], [0.002, 1.279, -6.315], [-2.557, 6.391, -6.316], [-1.274, 1.278, -5.415], [-1.279, 3.834, -5.42], [-3.832, 3.833, -5.415], [1.275, 3.839, -5.415], [-1.277, 6.385, -5.42], [-1.278, 2.558, -4.516], [-3.832, 2.554, -4.515], [-1.28, 5.11, -4.516], [1.276, 5.113, -4.51], [1.281, 2.555, -4.515], [-0.003, 5.11, -3.609], [-2.554, 2.556, -3.61], [-2.554, 5.111, -3.607], [-0.0, -0.001, -3.609], [0.002, 2.555, -3.612], [0.0, 6.387, -2.71], [-2.555, 3.832, -2.71], [-2.555, 6.387, -2.71], [0.0, 1.278, -2.71], [0.0, 3.832, -2.71], [1.278, 3.832, -1.807], [-1.278, 1.278, -1.807], [-1.278, 3.832, -1.807], [-1.278, 6.387, -1.807], [-3.832, 3.832, -1.807], [1.278, 5.11, -0.903], [-1.278, 2.555, -0.903], [-1.278, 5.11, -0.903], [-3.832, 2.555, -0.903], [-3.832, 5.11, -0.903], [-2.555, 5.11, 0.0], [0.0, 0.0, 0.0], [0.0, 2.555, 0.0], [0.0, 5.11, 0.0], [-2.555, 2.555, 0.0], [-2.555, 6.387, 0.903], [0.0, 1.278, 0.903], [0.0, 3.832, 0.903], [0.0, 6.387, 0.903], [-2.555, 3.832, 0.903], [-1.278, 3.832, 1.807], [-1.278, 6.387, 1.807], [-3.832, 3.832, 1.807], [1.278, 3.832, 1.807], [-1.278, 1.278, 1.807], [-1.278, 5.11, 2.71], [-3.832, 2.555, 2.71], [-3.832, 5.11, 2.71], [1.278, 5.11, 2.71], [-1.278, 2.555, 2.71], [-0.0, 2.552, 3.609], [-0.001, 5.108, 3.618], [-2.556, 2.552, 3.614], [-2.553, 5.108, 3.615], [0.0, 0.001, 3.618], [-2.552, 3.829, 4.51], [-0.001, 3.826, 4.514], [0.004, 1.28, 4.52], [-2.549, 6.383, 4.52], [-2.555, 1.278, 4.525], [-3.825, 3.832, 5.411], [1.285, 3.816, 5.41], [-1.279, 3.83, 5.412], [-1.281, 1.294, 5.417], [-1.277, 6.388, 5.449], [1.278, 5.108, 6.29], [-3.814, 5.084, 6.305], [-1.293, 2.582, 6.31], [-1.263, 5.118, 6.358], [-3.846, 2.547, 6.361], [0.056, 4.994, 7.203], [-0.056, 0.116, 7.203], [-2.553, 4.989, 7.222], [-2.556, 2.678, 7.223], [0.003, 2.554, 7.236], [0.211, 3.808, 8.061], [-0.212, 1.302, 8.062], [-2.556, 3.834, 8.18], [-2.23, 1.368, 8.972], [-2.881, 6.298, 8.972], [-4.153, 3.474, 9.642], [-0.958, 4.192, 9.641], [-1.279, 6.387, 11.331], [1.276, 5.11, 11.391], [-0.001, 2.555, 11.563], [-2.556, 3.833, 11.686], [-3.166, 5.806, 13.398], [-1.946, 1.859, 13.398], [-4.519, 3.114, 13.44], [-0.593, 4.551, 13.44], [-0.002, 2.555, 15.304], [-1.279, 6.387, 15.424], [-2.556, 3.832, 15.348], [1.276, 5.11, 15.373], [-3.255, 5.755, 17.325], [-1.858, 1.91, 17.326], [-4.534, 3.264, 17.285], [-0.579, 4.4, 17.285]]}}], "notes_on_the_results": {"notes": ["the search could add or remove atoms at the chemical potentials given, as if from a reservoir, and the interface energy includes what that gained; had the two crystals been their only source, with pure elements left over, the same cells would give 4.54 J/m², or less if those elements reacted in turn"]}, "run_times": ["structure search with the learned potential PET-MAD (129 atoms): 1,403 s on 16 vCPUs (AMD EPYC).", "r²SCAN relaxation in our DFT code (129 atoms): 173 s on 16 vCPUs (AMD EPYC).", "r²SCAN single point in our DFT code (129 atoms): 422 s on 16 vCPUs (AMD EPYC)."]}